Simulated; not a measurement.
{"formula": "BaCaMg2Sn2", "space_group": "P-3m1", "property": "relaxed structure and formation energy", "method": {"name": "r²SCAN", "program": "dft", "known_error": "On alloys and other crystals with few anions or none in our tests, it missed measured formation enthalpies by 0.05 eV per atom and volumes by 1.5% on average. Its competing phases and elements may have used any of our builds. Put on one zero, their energies agreed within 0.13 meV per atom in nine of ten, but about one magnetic run in fifty ended in another state."}, "notes": ["A learned potential took the relaxation's first steps, and DFT finished it. No distortion of lower symmetry was looked for, except any that an order of spins or orbitals brings, so the crystal may be unstable against one.", "The values with spin–orbit coupling rest on a further run, with no atom moved. All the others leave it out.", "The hull is built from a list of measured and predicted phases of these elements, in the same method. Most of those were relaxed by a learned potential and then loosely by DFT, which in a few left the potential's cell as it was.", "The states at the Fermi level are averaged over about 0.1 eV.", "The formation energy is relative to bcc Ba, fcc Ca, hcp Mg and grey Sn.", "Our list of phases has no other structure of this formula, so none was compared.", "r²SCAN puts grey tin, the reference for Sn, about 0.1 eV per atom too far below white tin, the metal (against the real difference in Mehl et al., arXiv:2010.07168). So a metal's formation energy can be about 0.1 eV too high for each Sn atom, as our fit to measured intermetallics also finds, with a wide scatter. That changes its energy above the hull only where elemental Sn is a competing phase."], "structure": {"cell": {"a": 4.988, "c": 8.431}, "sites": [["Ba", "1a", 0, 0, 0], ["Ca", "1b", 0, 0, 0.5], ["Mg", "2d", "1/3", "2/3", 0.3276], ["Sn", "2d", "1/3", "2/3", 0.7213]], "relaxed_in": "r²SCAN", "before_relaxation": {"source": "a calculated one from the Alexandria database", "space_group": "P-3m1", "cell": {"a": 5.025, "c": 8.351}, "sites": [["Ba", "1a", 0, 0, 0], ["Ca", "1b", 0, 0, 0.5], ["Mg", "2d", "1/3", "2/3", 0.3236], ["Sn", "2d", "1/3", "2/3", 0.7221]]}}, "values": {"formation_energy_eV_per_atom": -0.638, "energy_above_hull_meV_per_atom": 36, "cohesive_energy_eV_per_atom": 2.98, "band_gap_eV": 0.0, "states_at_fermi_level_per_eV_per_atom": 0.13, "unenhanced_sommerfeld_coefficient_mJ_per_K2_per_mol_of_atoms": 0.31, "density_g_per_cm3": 4.24, "volume_Å3_per_atom": 30.27, "magnetic_order": "none", "formation_energy_with_spin_orbit_eV_per_atom": -0.64, "band_gap_with_spin_orbit_eV": 0.0, "states_at_fermi_level_with_spin_orbit_per_eV_per_atom": 0.14, "dimensions_of_bonding": 3, "is_polar": false, "nearest_neighbours_Å": {"Mg–Sn": 2.91, "Ca–Mg": 3.23, "Ba–Sn": 3.72}, "neighbours": {"Ba": "6 Sn at 3.72 Å, 6 Mg at 3.99 Å and 2 Ca at 4.22 Å", "Ca": "6 Mg at 3.23 Å, 6 Sn at 3.43 Å and 2 Ba at 4.22 Å", "Mg": "4 Sn (3 at 2.91 and 1 at 3.32 Å), 3 Ca at 3.23 Å and 3 Ba at 3.99 Å", "Sn": "4 Mg (3 at 2.91 and 1 at 3.32 Å), 3 Ca at 3.43 Å and 3 Ba at 3.72 Å"}, "lowest_mixture_of_other_formulas": [{"formula": "BaMgSn", "space_group": "P4/nmm", "share_of_atoms": 0.5, "formation_energy_eV_per_atom": -0.699}, {"formula": "CaMgSn", "space_group": "Pnma", "share_of_atoms": 0.5, "formation_energy_eV_per_atom": -0.65, "structure_is_from": "the Materials Project"}], "energy_above_that_mixture_meV_per_atom": 36}, "notes_on_the_results": {"notes": ["No moments survive from a start with parallel spins.", "It has no gap, as the valence and conduction bands overlap, by at least 0.67 eV.", "With spin–orbit coupling it has no gap, as the valence and conduction bands overlap by at least 0.72 eV. Without it there is none, as they overlap by at least 0.67 eV. The two overlaps come from different k-points, so a change in them needn't all be the coupling's."]}, "run_times": {"relaxation_and_ground_state": ["The learned potential PET-MAD, first guess at the structure, which DFT may not use (6 atoms): 15 s on 4 vCPUs (AMD EPYC).", "r²SCAN single point, 4 runs (6 atoms): from 8 s (240 k-points, light settings) to 14 s (576 k-points) on 4 vCPUs (AMD EPYC), summing to 43 s.", "r²SCAN relaxation (6 atoms, 243 k-points, 5 steps): 16 s on 4 vCPUs (AMD EPYC).", "r²SCAN relaxation (6 atoms, 576 k-points, 4 steps): 12 s on 16 vCPUs (AMD EPYC).", "r²SCAN single point with band energies, 2 runs (6 atoms, 288 k-points): 10 s (bands at 21 k-points) and 23 s (bands at 173 k-points) on 4 vCPUs (AMD EPYC).", "r²SCAN single point with band energies (6 atoms, 288 k-points, bands at 429 k-points): 9 s on 16 vCPUs (AMD EPYC).", "r²SCAN single point with density of states (6 atoms, 144 k-points, 1,152-point k-mesh for the density of states): 14 s on 4 vCPUs (AMD EPYC).", "r²SCAN+SOC single point with density of states (6 atoms, 144 k-points, 1,152-point k-mesh for the density of states): 14 s on 16 vCPUs (AMD EPYC).", "r²SCAN+SOC single point with band energies (6 atoms, 144 k-points, bands at 10 k-points): 8 s on 16 vCPUs (AMD EPYC).", "Together these used 20 vCPU-minutes."]}}